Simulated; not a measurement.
{"material": "amorphous SiO₂/largely crystalline HfO₂ with an oxide layer of 50% B and 50% Pa, at 3.6×10¹⁴ cations/cm²", "family": "thinner and thicker dipole layers between amorphous silica and largely crystalline hafnia", "design": {"dopant": "Pa", "codopant": "B", "share": 50, "cations": 4}, "added_cations_1e14_per_cm2": {"B": 1.81, "Pa": 1.81}, "method": "Learned potentials made this structure. NEP89 quenched the two films, and PET-MAD relaxed them, and then, with every mass set to 25 u, melted the middle of the stack at 5000 K, held it at 3200 K for 4.5 ps, cooled it to 1400 K in 9 ps and then to 100 K, and relaxed it. r²SCAN at 500 eV (PAW, Γ point, dipole correction) then relaxed it for up to 12 steps, towards 0.12 eV/Å. Atoms tagged 0 stayed where the potentials put them, and those tagged 2 moved as one body. The undoped stacks' and crystalline oxides' values were calculated beforehand in the DFT code, with the same PAW files. A threshold shift is the vacuum step of a blank, which is the same stack with a layer of HfO₂, less this stack's. The blank's layer has as many cations as this one. What HSE06 adds to the blank is taken from a blank with eight. No cell was tested for whether bonds still join the silica to the hafnia.", "check_against_measurements": "At this dose the method failed its check. With La, Al and Y, mean shifts from the blank were 0.165 V off, where predicting no shift gives 0.166, though the three came out in the measured order. From the stack with no layer, which wasn't the check's zero, they were 0.05 V off. The measured values were interpolated or scaled from other doses, and the other elements and quantities are unchecked at this one. No measured shift was compared for B. No measured shift was compared for Pa.", "limits": "There is no silicon channel, gate metal or fixed charge, and the layer was put at the interface by hand. The potentials have no explicit long-range electrostatics. PET-MAD's energies favour large dipoles more than r²SCAN's do, so it probably exaggerates differences between layers. The slab's free faces can set its gap. The melt's height is fixed by an assumed volume for each oxide, which the added thickness mostly repeats.", "note": "This is one small glass. Its step scatters from glass to glass by 0.6 to 1.2 V, depending on the layer, so only the mean of many is a prediction. A state's shares are as the DFT code divides it among the atoms, and another division would give other shares.", "zero_of_the_shifts": "The blank only adds HfO₂ to HfO₂, which should shift nothing, yet its vacuum step lies 0.21 ± 0.05 V from that of the stack with no layer, for an unknown cause. So the zero of these shifts is unsure by about that much, and those from the blank were mostly more negative than the measured ones.", "threshold_shift_of_all_cells_V": {"mean": -0.231, "standard_error": 0.065, "cells": 126, "mean_from_the_stack_with_no_layer": -0.014}, "r2SCAN": {"vacuum_step_hafnia_less_silica_eV": -1.767, "slab_gap_eV": 3.141, "highest_filled_state_shares": {"Si": 0.01, "O": 0.94, "Hf": 0.03, "B": 0.01, "Pa": 0.0}, "lowest_empty_state_shares": {"Si": 0.0, "O": 0.11, "Hf": 0.01, "B": 0.0, "Pa": 0.89}, "threshold_shift_V": 0.421, "largest_force_left_eV_per_angstrom": 0.103, "dopants": {"B": {"effective_coordination_number": 2.97, "oxygen_bond_angstrom": 1.37, "share_of_its_oxygens_on_Si": 0.33, "share_of_its_oxygens_on_Hf": 0.67}, "Pa": {"effective_coordination_number": 4.73, "oxygen_bond_angstrom": 2.138, "share_of_its_oxygens_on_Si": 0.67, "share_of_its_oxygens_on_Hf": 0.33}}, "Si_O_Si_bridges": 43, "oxygens_on_one_Si": 10, "O_O_bonds": 0}, "structure_from_the_learned_potentials": {"cell_angstrom": [10.5, 10.5, 28.0], "elements": "Si O Si O O Si Si O Si O O O O Si O Si O O O O Si O Si O O Si Si Si O O O O Si O O Si O O O Si O O O Si O Si O O O O O O O Si Si O O O O O O O Si Si Si O Si O O Si O O Hf Hf Hf Hf Hf O O O Hf Hf O Hf Hf O O O O O O Hf O O O O O O Hf Hf O Hf O O O O O O Hf O O O Hf O Hf O Hf Hf O O O O O Hf O Hf O O O O O Hf Hf O Hf Hf O O O O O O O O O O B O O O Pa B Pa O O O", "tags": "111100101001000000000101111000010101001010100010101100110001111111110011222122222111221121121212111112121112121222121121221212121221122121112122111111111111", "positions_angstrom": [[7.446, 4.881, 9.125], [6.762, 2.655, 17.056], [4.187, 7.287, 13.526], [3.624, 7.235, 11.976], [0.617, 8.298, 5.816], [5.634, 7.336, 8.497], [5.014, 3.281, 14.043], [6.863, 6.361, 8.947], [9.982, 8.891, 11.745], [8.092, 10.269, 7.893], [0.619, 5.64, 5.952], [4.863, 7.843, 9.802], [3.835, 1.949, 5.326], [0.667, 4.243, 6.782], [4.625, 6.351, 7.671], [8.202, 0.136, 6.298], [4.425, 3.103, 7.568], [7.179, 9.641, 5.486], [0.771, 4.534, 8.381], [8.822, 2.155, 8.527], [4.677, 1.736, 8.406], [6.86, 4.027, 10.4], [8.435, 2.931, 7.16], [2.416, 8.692, 9.937], [6.227, 3.956, 13.054], [2.022, 3.052, 12.97], [2.702, 1.486, 10.744], [1.352, 7.004, 6.412], [7.817, 1.752, 6.175], [5.42, 7.312, 5.325], [9.778, 3.491, 6.46], [10.41, 9.3, 10.25], [3.579, 0.453, 5.969], [8.288, 2.431, 12.076], [2.006, 3.444, 6.35], [3.397, 7.47, 10.397], [9.753, 10.49, 5.818], [1.272, 7.04, 8.046], [3.651, 3.118, 13.194], [5.799, 8.831, 5.891], [3.102, 0.439, 11.928], [2.869, 7.014, 5.864], [1.958, 2.799, 11.351], [7.788, 0.97, 8.941], [6.238, 1.427, 8.73], [0.658, 9.84, 6.314], [8.934, 5.346, 9.55], [2.009, 0.063, 5.76], [0.469, 6.028, 10.652], [0.725, 9.852, 7.923], [7.879, 0.455, 10.443], [9.254, 10.203, 12.416], [3.978, 0.544, 7.547], [3.627, 3.347, 6.172], [9.348, 6.014, 10.972], [1.66, 0.728, 9.78], [5.976, 8.555, 7.484], [4.214, 4.76, 5.573], [7.401, 4.099, 7.683], [1.263, 4.399, 13.472], [9.054, 7.535, 11.499], [3.984, 1.896, 9.85], [7.451, 3.833, 11.948], [1.297, 5.863, 9.219], [8.091, 0.786, 12.01], [1.39, 1.69, 13.641], [1.235, 9.717, 9.449], [8.558, 5.067, 12.083], [4.566, 9.791, 5.408], [4.319, 6.324, 6.068], [0.78, 8.562, 12.68], [2.81, 6.061, 9.792], [6.92, 4.462, 21.143], [9.508, 2.709, 22.242], [4.257, 9.712, 22.235], [3.064, 4.592, 16.728], [9.51, 9.709, 22.239], [8.361, 0.963, 22.667], [5.511, 6.21, 20.659], [2.789, 6.211, 20.854], [1.674, 4.462, 21.146], [5.534, 6.122, 18.387], [5.709, 6.836, 13.836], [0.213, 2.771, 18.401], [9.507, 6.208, 22.241], [5.551, 4.465, 22.618], [3.805, 6.562, 17.356], [3.199, 0.651, 15.358], [0.301, 7.964, 22.608], [6.611, 5.828, 16.753], [6.379, 10.213, 16.862], [1.674, 7.963, 21.138], [1.216, 9.935, 17.029], [8.359, 4.462, 22.67], [4.452, 4.063, 15.392], [0.3, 4.458, 22.616], [1.937, 2.816, 17.038], [1.277, 7.931, 18.845], [7.416, 6.455, 14.87], [2.684, 0.85, 17.225], [3.667, 9.349, 17.63], [6.923, 7.957, 21.14], [9.515, 6.788, 14.194], [2.786, 2.714, 20.858], [4.251, 1.201, 18.408], [3.092, 6.33, 14.32], [9.388, 2.641, 16.852], [0.262, 2.704, 20.66], [5.539, 2.701, 18.614], [8.041, 6.208, 20.848], [6.268, 7.948, 18.913], [5.508, 2.72, 20.659], [6.924, 0.962, 21.14], [2.786, 9.713, 20.847], [0.035, 9.939, 18.612], [5.55, 0.964, 22.607], [7.962, 0.918, 17.045], [5.455, 9.826, 18.452], [8.36, 7.955, 22.667], [1.469, 4.47, 19.024], [8.036, 2.714, 20.853], [3.11, 7.966, 22.665], [4.271, 4.245, 18.252], [4.257, 2.714, 22.244], [1.501, 8.264, 15.22], [1.671, 0.962, 21.14], [9.302, 7.173, 17.671], [3.11, 0.96, 22.666], [7.848, 1.003, 15.056], [0.259, 9.713, 20.654], [5.551, 7.962, 22.611], [0.244, 6.046, 18.522], [8.039, 4.205, 17.06], [3.11, 4.465, 22.675], [4.259, 6.213, 22.244], [2.326, 8.006, 17.025], [5.51, 9.708, 20.652], [6.749, 0.964, 19.062], [1.45, 1.015, 19.011], [9.454, 1.075, 18.689], [0.266, 6.207, 20.661], [7.882, 8.024, 15.926], [0.3, 0.957, 22.614], [8.033, 9.709, 20.858], [1.355, 5.966, 16.71], [8.916, 9.478, 17.45], [6.795, 1.128, 14.225], [6.818, 0.536, 12.963], [6.738, 4.48, 19.008], [9.469, 4.509, 18.511], [0.938, 6.497, 14.094], [8.668, 8.184, 16.99], [2.275, 10.224, 13.757], [5.686, 1.895, 14.525], [8.314, 4.746, 15.228], [3.866, 8.818, 13.968]]}, "structure_after_r2SCAN": {"cell_angstrom": [10.5, 10.5, 28.0], "elements": "Si O Si O O Si Si O Si O O O O Si O Si O O O O Si O Si O O Si Si Si O O O O Si O O Si O O O Si O O O Si O Si O O O O O O O Si Si O O O O O O O Si Si Si O Si O O Si O O Hf Hf Hf Hf Hf O O O Hf Hf O Hf Hf O O O O O O Hf O O O O O O Hf Hf O Hf O O O O O O Hf O O O Hf O Hf O Hf Hf O O O O O Hf O Hf O O O O O Hf Hf O Hf Hf O O O O O O O O O O B O O O Pa B Pa O O O", "tags": "111100101001000000000101111000010101001010100010101100110001111111110011222122222111221121121212111112121112121222121121221212121221122121112122111111111111", "positions_angstrom": [[7.489, 4.904, 9.101], [7.118, 2.947, 16.78], [4.456, 7.42, 13.427], [3.59, 7.242, 11.992], [0.617, 8.298, 5.816], [5.634, 7.336, 8.497], [5.203, 3.318, 13.973], [6.863, 6.361, 8.947], [10.061, 8.921, 11.719], [8.092, 10.269, 7.893], [0.619, 5.64, 5.952], [4.88, 7.831, 9.822], [3.835, 1.949, 5.326], [0.667, 4.243, 6.782], [4.625, 6.351, 7.671], [8.202, 0.136, 6.298], [4.425, 3.103, 7.568], [7.179, 9.641, 5.486], [0.771, 4.534, 8.381], [8.822, 2.155, 8.527], [4.677, 1.736, 8.406], [6.957, 4.011, 10.357], [8.435, 2.931, 7.16], [2.451, 8.727, 9.899], [6.341, 3.98, 12.953], [2.205, 3.099, 12.973], [2.699, 1.541, 10.703], [1.352, 7.004, 6.412], [7.817, 1.752, 6.175], [5.42, 7.312, 5.325], [9.778, 3.491, 6.46], [10.428, 9.291, 10.205], [3.579, 0.453, 5.969], [8.411, 2.448, 12.004], [2.006, 3.444, 6.35], [3.4, 7.488, 10.382], [9.753, 10.49, 5.818], [1.272, 7.04, 8.046], [3.833, 3.092, 13.145], [5.799, 8.831, 5.891], [3.133, 0.464, 11.842], [2.869, 7.014, 5.864], [2.029, 2.87, 11.357], [7.788, 0.97, 8.941], [6.238, 1.427, 8.73], [0.658, 9.84, 6.314], [8.968, 5.429, 9.516], [2.009, 0.063, 5.76], [0.5, 6.052, 10.655], [0.725, 9.852, 7.923], [7.92, 0.434, 10.431], [9.372, 10.242, 12.393], [3.978, 0.544, 7.547], [3.627, 3.347, 6.172], [9.383, 6.068, 10.95], [1.627, 0.777, 9.778], [5.976, 8.555, 7.484], [4.214, 4.76, 5.573], [7.401, 4.099, 7.683], [1.583, 4.508, 13.496], [9.094, 7.583, 11.522], [3.982, 1.937, 9.832], [7.564, 3.839, 11.884], [1.307, 5.866, 9.207], [8.197, 0.809, 11.972], [1.553, 1.77, 13.665], [1.253, 9.747, 9.431], [8.61, 5.117, 12.046], [4.566, 9.791, 5.408], [4.319, 6.324, 6.068], [0.924, 8.614, 12.564], [2.817, 6.07, 9.798], [7.304, 4.785, 20.848], [9.891, 3.032, 21.947], [4.641, 10.034, 21.94], [3.369, 4.906, 16.551], [9.893, 10.032, 21.944], [8.744, 1.285, 22.372], [5.895, 6.533, 20.364], [3.173, 6.534, 20.559], [2.057, 4.785, 20.851], [5.93, 6.443, 18.105], [6.004, 6.998, 13.55], [0.577, 3.07, 18.1], [9.89, 6.531, 21.946], [5.935, 4.788, 22.323], [4.162, 6.873, 17.161], [3.546, 0.787, 15.124], [0.684, 8.287, 22.313], [6.999, 6.188, 16.47], [6.769, 10.454, 16.592], [2.057, 8.285, 20.843], [1.592, 10.232, 16.721], [8.743, 4.785, 22.375], [4.71, 4.165, 15.285], [0.684, 4.78, 22.321], [2.28, 3.093, 16.776], [1.662, 8.242, 18.565], [7.773, 6.659, 14.542], [3.058, 1.151, 16.962], [4.018, 9.646, 17.424], [7.306, 8.28, 20.845], [9.9, 6.777, 14.005], [3.17, 3.037, 20.563], [4.641, 1.516, 18.096], [3.479, 6.486, 14.402], [9.754, 2.949, 16.57], [0.646, 3.027, 20.365], [5.894, 3.028, 18.324], [8.425, 6.531, 20.553], [6.66, 8.265, 18.641], [5.891, 3.043, 20.364], [7.307, 1.285, 20.845], [3.17, 10.035, 20.552], [0.416, 10.22, 18.302], [5.933, 1.286, 22.312], [8.333, 1.2, 16.784], [5.827, 10.131, 18.177], [8.744, 8.278, 22.372], [1.871, 4.806, 18.707], [8.42, 3.036, 20.558], [3.494, 8.288, 22.37], [4.648, 4.584, 18.034], [4.641, 3.036, 21.949], [1.807, 8.479, 14.995], [2.055, 1.284, 20.845], [9.672, 7.502, 17.377], [3.494, 1.283, 22.371], [8.177, 1.273, 14.808], [0.643, 10.036, 20.359], [5.935, 8.285, 22.316], [0.583, 6.361, 18.238], [8.377, 4.483, 16.786], [3.493, 4.788, 22.38], [4.642, 6.535, 21.949], [2.729, 8.289, 16.78], [5.893, 10.03, 20.356], [7.129, 1.277, 18.767], [1.823, 1.295, 18.723], [9.839, 1.36, 18.397], [0.65, 6.53, 20.366], [8.342, 8.277, 15.52], [0.684, 1.28, 22.319], [8.417, 10.032, 20.563], [1.672, 6.257, 16.441], [9.333, 9.788, 17.061], [7.003, 1.241, 14.132], [6.92, 0.557, 12.923], [7.134, 4.794, 18.708], [9.851, 4.81, 18.219], [1.329, 6.637, 13.891], [9.071, 8.488, 16.615], [2.456, 10.308, 13.7], [5.9, 1.969, 14.503], [8.476, 4.89, 14.912], [4.151, 8.968, 13.799]]}, "run_times": ["melt and quench of 2 cells with the learned potential PET-MAD, 64 runs (156 atoms): 2,902 to 4,770 s each on 4 vCPUs (AMD EPYC).", "r²SCAN relaxation, 127 runs (156 atoms): 248 to 3,036 s each on 16 vCPUs (AMD EPYC, Intel Xeon).", "HSE06 single point, 4 runs (156 atoms): 382 to 562 s each on 16 vCPUs (AMD EPYC)."]}